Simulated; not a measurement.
{"molecule": "Se(NMe2)2", "what": "The cross section and rate for the ionisation of bis(dimethylamido)selenium by electrons, with its polarisability, in the gas", "formula": "C4H12N2Se", "ligands": {"NMe2": "dimethylamido"}, "about": "Each species is calculated as one molecule in vacuum, in its lowest form found. Molecules are chosen to fill series, and some have never been made.", "series": ["The ions of M(NMe2)2, in the gas", "The ions of Se(NMe2)X, in the gas", "The ions of SeX2, in the gas", "The ions of SeH₂₋ₙ(NMe2)ₙ, in the gas", "The ions of SeCl₂₋ₙ(NMe2)ₙ, in the gas", "The ions of Se(NMe2)₂₋ₙ(OH)ₙ, in the gas"], "method": {"structure": "The lowest form found of the neutral, a singlet, from starts that the learned potential OrbMol-v2 proposed. It was relaxed in ωB97X-D3(BJ), in PySCF.", "cross_section": "The binary-encounter-Bethe (BEB) model of Kim and Rudd (Phys. Rev. A 50, 3954), a formula with no fitted constant, on the binding and kinetic energies of Hartree–Fock orbitals from PySCF 2.15.1. Those are in def2-TZVP. The level with the largest share (99%) of the orbital that ωB97X-D3(BJ)'s ion lacks is moved to ωB97M-V's vertical ionisation energy, as is any that lies above that, and the others keep Hartree–Fock's energies, which are often too deep. The rates depend strongly on those levels, so they're rougher than the peak. It's the total over all the ions that a collision gives, but leaves out excitation followed by autoionisation. Orbitals of like energies are listed together. Atoms beyond Ne have that basis uncontracted, and SBKJC core potentials, after Huo and Kim (Chem. Phys. Lett. 319, 576). Ionisation from those cores is left out.", "on_G₀W₀'s_levels": "The same sum, on ωB97X-D3(BJ)'s orbitals in that basis, with their binding energies from PySCF's G₀W₀ (density-fitted, by analytic continuation), and with no level moved. Each estimates a band of the photoelectron spectrum, without spin–orbit coupling, though beyond about 20 eV a real band often breaks up into satellites. Levels that DFT puts deeper than 40 eV only keep DFT's energies, and are marked so. A level's make-up is Löwdin's, in the free atoms' orbitals.", "dipole_and_polarisability": "ωB97M-V without its VV10 term, in PySCF, with all electrons in x2c-TZVPPall and diffuse functions. The polarisability is the electronic part alone, from the dipole in small static fields."}, "checks_against_measurements": ["On 13 measured peak cross sections of main-group molecules (etchants, CO2 and halides of Si, Ga, Ge and Sn), BEB on Hartree–Fock's levels is off by a mean of 1.54 Å² (20.6%), and it misses the limits that were set beforehand (20% in values, 50% in their differences, and 85% of those with the right sign). Its mean signed error is -9.8%, and its largest is 3.71 Å². Its differences between related molecules are 38% off, and 10 of the 11 that are clearly not zero have the right sign. On those 13, BEB on G₀W₀'s levels is off by 22.7%, and misses the limits too. On 7 more (alcohols, oxides of nitrogen and C2H2), which are too few to judge, the two are off by 12.5% and 20.6%, or 16.1% and 19.5% with a rough value for SiMe4.", "The rates, and the cross sections away from the peak, aren't checked.", "On 240 measured photoelectron bands up to 20 eV, of 50 small closed-shell molecules with no metal (matched in order), G₀W₀ is off by a mean of 0.24 eV (1.6%) and at most 1.0 eV, which passes the limit of 3% that was set beforehand. On 58 measured first bands of closed shells, many with heavy atoms, G₀W₀ is off by a mean of 0.15 eV (1.3%) and at most 0.5 eV, which passes the limit of 3% that was set beforehand. Radicals' aren't checked.", "On 16 measured polarisabilities (of hydrides, halides, three metallocenes and OsO4), ωB97M-V is off by a mean of 0.31 Å³ (3.6%), which passes the limit of 6% that was set beforehand, as do its trends. It had no case like this one, so this counts as unchecked."], "vertical_ionisation_energy_eV": {"ωB97M-V": 8.08, "PBE0-D3(BJ)": 7.77, "r²SCAN-D4": 7.56, "B2GP-PLYP-D3(BJ)": 7.93, "CCSD(T)": 8.05}, "Hartree–Fock_orbitals_[binding_eV,kinetic_eV,electrons]": [[8.9, 20.1, 2], [9.3, 44.8, 2, "moved to the ionisation energy"], [10.6, 42.5, 2], [12.1, 28.5, 2], [14.0, 33.2, 6], [14.5, 28.4, 2], [15.1, 26.4, 2], [16.1, 25.1, 2], [16.4, 35.3, 2], [16.6, 28.0, 2], [16.8, 32.5, 2], [17.4, 25.3, 2], [17.6, 29.9, 2], [21.0, 34.5, 2], [22.9, 38.1, 2], [25.7, 25.2, 2], [26.0, 37.0, 4], [32.5, 47.5, 2], [33.4, 42.2, 2], [306.2, 436.0, 8], [423.5, 601.9, 4]], "BEB_cross_section_Å²": {"10 eV": 0.589, "12 eV": 1.52, "15 eV": 3.24, "20 eV": 7.24, "30 eV": 13.3, "50 eV": 18.4, "70 eV": 19.4, "100 eV": 18.9, "200 eV": 14.9, "500 eV": 8.66, "1000 eV": 5.23}, "its_peak": {"eV": 73, "Å²": 19.4}, "BEB_rate_coefficient_for_Maxwellian_electrons_m³_per_s": {"kT = 2 eV": {"value": 7.8e-16, "with_the_methods'_highest_and_lowest_ionisation_energies": [7.8e-16, 9.3e-16]}, "kT = 3 eV": {"value": 5e-15, "with_the_methods'_highest_and_lowest_ionisation_energies": [5e-15, 5.6e-15]}, "kT = 5 eV": {"value": 2.8e-14, "with_the_methods'_highest_and_lowest_ionisation_energies": [2.8e-14, 3e-14]}, "kT = 10 eV": {"value": 1.4e-13, "with_the_methods'_highest_and_lowest_ionisation_energies": [1.4e-13, 1.4e-13]}}, "on_G₀W₀'s_levels": {"G₀W₀_levels_[binding_eV,kinetic_eV,electrons,make-up]": [[8.3, 46.0, 2, "76% N 2p"], [8.5, 20.8, 2, "92% Se 4p"], [9.5, 43.9, 2, "65% N 2p"], [11.5, 29.2, 2, "42% Se 4p, 22% N 2p"], [13.2, 33.5, 6, "48% C 2p, 31% H 1s"], [13.7, 29.2, 2, "59% C 2p, 38% H 1s"], [14.2, 26.9, 2, "59% C 2p, 37% H 1s"], [15.2, 27.0, 4, "52% C 2p, 26% H 1s"], [15.2, 36.4, 2, "47% C 2p, 31% N 2p"], [15.6, 33.3, 2, "44% C 2p, 28% N 2p"], [15.9, 24.9, 2, "47% C 2p, 22% H 1s"], [16.3, 30.9, 2, "37% C 2p, 31% N 2p"], [18.9, 36.6, 2, "28% H 1s, 25% C 2p"], [20.4, 39.2, 2, "29% H 1s, 24% C 2s"], [22.7, 25.2, 2, "39% Se 4s, 28% N 2p"], [23.0, 38.1, 4, "48% C 2s, 31% H 1s"], [27.6, 48.4, 2, "46% N 2s, 24% C 2s"], [28.3, 41.7, 2, "44% N 2s"], [280.1, 435.5, 8, "99% C 1s", "DFT's"], [392.4, 601.4, 4, "100% N 1s", "DFT's"]], "BEB_cross_section_Å²": {"10 eV": 0.736, "12 eV": 1.85, "15 eV": 3.99, "20 eV": 8.75, "30 eV": 15.5, "50 eV": 20.8, "70 eV": 21.8, "100 eV": 20.9, "200 eV": 16.3, "500 eV": 9.46, "1000 eV": 5.7}, "its_peak": {"eV": 70, "Å²": 21.8}, "BEB_rate_coefficient_for_Maxwellian_electrons_m³_per_s": {"kT = 2 eV": 9.6e-16, "kT = 3 eV": 6.2e-15, "kT = 5 eV": 3.4e-14, "kT = 10 eV": 1.6e-13}, "agreement": "Its first level, at 8.27 eV, is 2% above ωB97M-V's vertical ionisation energy. Its peak is 12% above that on Hartree–Fock's levels, and its rate at kT = 3 eV is 22% above theirs."}, "in_ωB97M-V": {"dipole_moment_D": 1.77, "mean_polarisability_Å³": 14.5}, "atoms_in_ωB97X-D3(BJ)_Å": "Se 0.000 0.000 0.000; C 0.967 2.160 -1.520; N -0.064 1.718 -0.596; C -1.370 2.299 -0.860; H 0.733 1.912 -2.574; H 1.082 3.256 -1.451; H 1.927 1.693 -1.257; H -1.310 3.399 -0.776; H -2.097 1.934 -0.122; H -1.748 2.060 -1.874; C 0.489 -1.266 -2.463; N -0.458 -1.103 -1.373; C -1.847 -1.116 -1.802; H 0.401 -0.471 -3.231; H 1.514 -1.258 -2.069; H 0.315 -2.235 -2.963; H -2.507 -1.000 -0.931; H -2.076 -2.081 -2.286; H -2.079 -0.312 -2.529", "run_times": ["ωB97X-D3(BJ) relaxations of a neutral species, with its vibrations, and its single points in four functionals and with spin–orbit coupling, and its ions at that structure, its Hartree–Fock orbitals and its dipole in small fields, in PySCF (19 atoms): 754 s on 8 vCPUs (AMD EPYC).", "ωB97X-D3(BJ) single points of a neutral and its cation, with the neutral's Hartree–Fock orbitals and G0W0 levels, in PySCF (19 atoms): 143 s on 8 vCPUs (AMD EPYC)."]}